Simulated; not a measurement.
{"formula": "BaYb2Mo4O16", "space_group": "C2/c", "property": "refractive index and optical absorption", "method": {"name": "r²SCAN by independent particles, moved to HSE06's gap, without excitons, local fields, phonons or spin–orbit coupling", "program": "dft", "known_error": "We have no test on compounds of ytterbium, and in our tests on 54 other crystals with direct gaps over 1.2 eV, it missed the refractive index measured below the gap by 3% on average."}, "notes": ["Spin–orbit coupling, which is left out, splits a partly filled f shell, and may change the gap and this spectrum markedly.", "The onsets share the error of HSE06's gap. We have no test on such magnets, and in our tests on 44 magnetic insulators of 3d metals HSE06 missed the measured gap by 0.7 eV on average.", "Coordinates of k are in the reciprocal axes of the conventional cell.", "The remaining notes are on the crystal's structure and ground state.", "r²SCAN binds trivalent Yb too weakly, by about 0.6 eV for each Yb atom beyond its usual error, and divalent YbCl₂ by 0.4, in our tests against measurement. It also puts Yb's filled 4f levels too high, which narrows the gap of a compound of divalent Yb or closes it.", "Beside the open 4f shell of trivalent Ce, Eu or Yb, the gap in r²SCAN usually opens at the 4f levels, and was 4 to 8 times too narrow in our tests on five oxides.", "r²SCAN can choose the wrong magnetic order, or give one to a crystal that really has none."], "caution": "Some of these results are doubtful; see the notes after them.", "values": {"refractive_index_at_long_wavelengths": 1.95, "electronic_permittivity": 3.82, "refractive_index_at_589_nm": 1.98, "refractive_index_at_589_nm_by_polarisation": {"along b": 1.98, "at 40° from c": 1.98, "at 42° from a": 1.99}, "birefringence_at_long_wavelengths": 0.016, "birefringence_at_589_nm": 0.016, "abbe_number": 47, "onset_of_direct_absorption_at_1_per_μm_eV": 4.19, "onset_above_band_gap_eV": 0.02, "onset_of_direct_absorption_at_10_per_μm_eV": 7.31, "direct_absorption_at_589_nm_per_μm": 0, "efficiency_of_an_ideal_solar_cell_0.5_μm_thick_by_direct_absorption_percent": 0.0}, "structure": {"cell": {"a": 5.176, "b": 12.404, "c": 19.486, "beta": 92.09}, "sites": [["Ba", "4e", 0, 0.0328, 0.25], ["Yb", "8f", 0.0028, 0.1482, 0.4689], ["Mo", "8f", 0.0016, 0.2567, 0.8548], ["Mo", "8f", 0.0142, 0.4415, 0.0897], ["O", "8f", 0.1237, 0.418, 0.3331], ["O", "8f", 0.1341, 0.1346, 0.8296], ["O", "8f", 0.165, 0.3292, 0.0432], ["O", "8f", 0.1774, 0.2368, 0.5657], ["O", "8f", 0.2058, 0.302, 0.7099], ["O", "8f", 0.2289, 0.4485, 0.6013], ["O", "8f", 0.2353, 0.1505, 0.1305], ["O", "8f", 0.2422, 0.0167, 0.5337]], "relaxed_in": "r²SCAN", "starting_structure": "a calculated one from the Materials Project"}, "ground_state": {"method": "r²SCAN", "program": "dft", "energy_above_hull_meV_per_atom": 0, "magnetic_order": "ferromagnetic", "kind_of_order_is_decided_in_this_method": false}, "notes_on_the_results": {"notes": ["The shift to HSE06's gap, of 3.38 eV, is probably set by d or f levels. It would then be false for the other transitions, and this spectrum far from the real one.", "Every transition is moved up by 3.38 eV, which makes the least direct gap 4.17 eV, as in HSE06. That is also its band gap.", "The transition across r²SCAN's least direct gap, at a point near k = (0, 0.56, 0), is forbidden or nearly so: its Kane energy 2|p|²/m is under 0.01 eV. No transition at that point up to 3.0 eV higher has a mean Kane energy of 1 eV.", "Some polarisation reaches 1 per μm at 4.17 eV, and at 4.25 eV all of them do, a spread of 0.08 eV. The first polarisation lies along b and the last at 8° from c, 90° apart.", "Up to 11 eV, the mean ε₂, smoothed by 0.1 eV, has peaks of 0.48 at 4.5 eV and 6.0 at 8.2 eV.", "The shift exceeds the gap that it corrects, so the strength of the absorption near the edge is uncertain. Where that absorption is strong, the index is uncertain too, even at long wavelengths. In a magnet one shift for all transitions is crude, and those within an ion's own shell, which colour many such crystals, are missing. r²SCAN misplaces the f levels of Yb, so the transitions from or to them are unreliable.", "The remaining notes are on the crystal's structure and ground state.", "The magnetic order is undecided, since the lowest states are too close to rank with confidence."]}, "run_times": {"this_property": ["HSE06 single point with band energies (46 atoms, 15 k-points, bands at 7 k-points, spin-polarised): 26 min on 32 vCPUs (AMD EPYC).", "r²SCAN single point with independent-particle optics, 2 runs (46 atoms, 75 k-points, spin-polarised): 9.5 min (1 k-point for the optics, 129 empty bands) and 37 min (205 empty bands, k·p interpolation between the k-points) on 16 vCPUs (AMD EPYC).", "Together these used 26 vCPU-hours."]}}